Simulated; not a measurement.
{"formula": "Fr2NaCmBr6", "space_group": "Fm-3m", "property": "relaxed structure and formation energy", "method": {"name": "r²SCAN+rVV10", "program": "dft", "known_error": "On compounds of Pa to Cm in our tests, with or without rVV10, it missed over 50 measured formation enthalpies by 0.07 to 0.08 eV per atom and 147 volumes by 2.2% on average."}, "notes": ["DFT took every step of the relaxation. No distortion of lower symmetry was looked for, except any that an order of spins or orbitals brings, so the crystal may be unstable against one.", "The values with spin–orbit coupling rest on a further run, with no atom moved and the spins started along c. All the others leave it out. With Pa to Cm we haven't tested the coupling's effect on the formation energy against measurement, and it can differ much between functionals and between programs.", "The hull is built from a list of measured and predicted phases of these elements, in the same method. Most of those were relaxed by a learned potential and then loosely by DFT, which in a few left the potential's cell as it was.", "The density takes Cm's mass number as 247.", "Our list of phases has no other structure of this formula, so none was compared.", "Nearly all the compounds of Cm and Fr from which the hull is built are copies of like elements' compounds, so a missing competing phase is likelier than usual.", "Francium and curium have no stable isotopes, so this crystal is radioactive.", "The gap of a halide in r²SCAN+rVV10 is typically 25 to 35% too narrow, by our tests.", "With spin–orbit coupling a gap in r²SCAN+rVV10 is usually too narrow, so it needn't be nearer the real one than the gap without.", "r²SCAN+rVV10 can choose the wrong magnetic order, or give one to a crystal that really has none."], "caution": "Some of these results are doubtful; see the notes after them.", "structure": {"cell": {"a": 11.361}, "sites": [["Fr", "8c", 0.25, 0.25, 0.25], ["Na", "4a", 0, 0, 0], ["Cm", "4b", 0.5, 0.5, 0.5], ["Br", "24e", 0.2509, 0, 0]], "relaxed_in": "r²SCAN+rVV10", "before_relaxation": {"source": "a guess, made by putting other elements into another crystal's structure, with its cell estimated from like compounds, by learned potentials and a fit to DFT's volumes", "space_group": "Fm-3m", "cell": {"a": 11.555}, "sites": [["Fr", "8c", 0.25, 0.25, 0.25], ["Na", "4a", 0, 0, 0], ["Cm", "4b", 0.5, 0.5, 0.5], ["Br", "24e", 0.2525, 0, 0]]}}, "values": {"formation_energy_eV_per_atom": -2.036, "energy_above_hull_meV_per_atom": 0, "band_gap_eV": 3.65, "gap_is_direct": false, "least_direct_gap_eV": 3.84, "density_g_per_cm3": 5.42, "volume_Å3_per_atom": 36.66, "magnetic_order": "ferromagnetic", "kind_of_order_is_decided_in_this_method": false, "net_moment_μB_per_formula_unit": 7.0, "formation_energy_with_spin_orbit_eV_per_atom": -2.026, "band_gap_with_spin_orbit_eV": 3.34, "dimensions_of_bonding": 3, "is_polar": false, "nearest_neighbours_Å": {"Cm–Br": 2.83, "Na–Br": 2.85, "Fr–Br": 4.02}, "neighbours": {"Fr": "12 Br at 4.02 Å [FrBr₁₂ cuboctahedron]", "Na": "6 Br at 2.85 Å [NaBr₆ octahedron]", "Cm": "6 Br at 2.83 Å [CmBr₆ octahedron]", "Br": "1 Cm at 2.83 Å, 1 Na at 2.85 Å and 4 Fr at 4.02 Å"}, "lowest_mixture_of_other_formulas": [{"formula": "Fr3Cm2Br9", "space_group": "R-3c", "share_of_atoms": 0.467, "formation_energy_eV_per_atom": -2.078, "structure_is_by_analogy": true}, {"formula": "Fr3CmBr6", "space_group": "C2/c", "share_of_atoms": 0.333, "formation_energy_eV_per_atom": -2.063, "structure_is_by_analogy": true}, {"formula": "NaBr", "space_group": "Fm-3m", "share_of_atoms": 0.2, "formation_energy_eV_per_atom": -1.8, "structure_is_from": "the Materials Project"}], "energy_above_that_mixture_meV_per_atom": -19}, "notes_on_the_results": {"notes": ["Another state ties with parallel spins, which are shown by convention.", "Through its 6 Br, Na shares corners with 6 Cm. Through its 6 Br, Cm shares corners with 6 Na. That count leaves out Fr.", "The formation energy is relative to bcc Fr (a calculated form, as the solid has never been made), bcc Na, antiferromagnetic distorted double hcp Cm and solid Br₂.", "The relaxed crystal is itself among the listed phases, one built by analogy with a form of Cs₂NaNdBr₆.", "The magnetic order is undecided, since the lowest states are too close to rank with confidence. The spins lie 8.0 Å or more apart and hardly couple, so they would be paramagnetic at all but the lowest temperatures.", "The gap depends on the order: in r²SCAN+rVV10 and on the same k-points, another state, with opposed spins and no net moment, has a gap that is 0.09 eV wider.", "The band gap runs from the top of the valence bands at Γ in the majority spin to the bottom of the conduction bands at Γ in the other. The least direct gap within one spin lies at Γ."]}, "run_times": {"relaxation_and_ground_state": ["r²SCAN+rVV10 single point, 5 runs (spin-polarised): from 14 s (10 atoms, 16 k-points, light settings) to 63 s (10 atoms, 3×3×3 k-mesh) on 4 vCPUs, summing to 2.6 min.", "r²SCAN+rVV10 relaxation (10 atoms, 3×3×3 k-mesh, spin-polarised, 6 steps): 3.0 min on 4 vCPUs (Intel Xeon).", "r²SCAN+rVV10 relaxation, 3 runs (spin-polarised, 2 steps): from 30 s (10 atoms, 128 k-points) to 79 s (20 atoms, 64 k-points) on 16 vCPUs (Intel Xeon), summing to 2.5 min.", "r²SCAN+rVV10 single point with band energies (10 atoms, 128 k-points, bands at 22 k-points, spin-polarised): 13 s on 16 vCPUs (AMD EPYC).", "r²SCAN+rVV10 single point with band energies, 2 runs (10 atoms, spin-polarised): 29 s (128 k-points, bands at 2 k-points) and 42 s (16 k-points, bands at 8 k-points) on 4 vCPUs.", "r²SCAN+rVV10+SOC single point with band energies, 2 runs (10 atoms, 16 k-points): 73 s (bands at 8 k-points) and 3.1 min (with a search for the band edges over many further k-points) on 16 vCPUs (Intel Xeon).", "Together these used 2.3 vCPU-hours."]}}